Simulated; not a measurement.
{"formula": "Mg3Sb2", "space_group": "P-3m1", "property": "phonon spectrum", "method": {"name": "harmonic phonons by finite displacements in r²SCAN+rVV10", "program": "The DFT code for the forces and phonopy 4.13 for the interpolation, with our own scripts for the force constants and sums", "known_error": "In our tests of r²SCAN on insulators without moments, the highest optical frequency at Γ, without any longitudinal shift, was typically 1.3% from the measured one (91 crystals) and the entropy at 298 K 1.2% (62), with nine in ten within about 6 and 4%, but one soft polar mode was 30% too low."}, "notes": ["The force constants are from frozen waves at 8 distinct wavevectors, on a superlattice that is at least 14 Å across.", "The LO–TO splitting is from Born charges and ε∞ found by perturbation theory with r²SCAN.", "The optical frequencies at Γ are without the shift of the longitudinal modes.", "The sums over the modes are given whether or not the crystal survives to each temperature, and leave out anharmonicity and thermal expansion.", "An instability between the calculated wavevectors could be missed, as could a weak one to a uniform strain.", "The Debye temperature is that of a Debye spectrum with the same mean frequency, and can lie far from the usual one, which rests on the sound waves.", "The dispersion's lines are in the reciprocal axes of the conventional cell, and run from Γ up to the wave that doubles the primitive cell. A point with * is interpolated, which is least sure for the lowest branches, and can make a real mode imaginary. At ζ = 0 the longitudinal modes have their shift for that direction.", "The values leave out spin–orbit coupling.", "The remaining notes are on the crystal's structure and ground state.", "A real form can lie above another if it is made at high pressure or temperature. DFT can also misrank two forms, as r²SCAN puts rutile above anatase, and hcp Co above bcc.", "Without spin–orbit coupling, a narrow gap in r²SCAN+rVV10 of a compound of Sb, Te, Hg or Tl can be too wide as well as too narrow.", "With spin–orbit coupling a gap in r²SCAN+rVV10 is usually too narrow, so it needn't be nearer the real one than the gap without."], "caution": "The crystal's structure or ground state is in some doubt; see the notes after the results.", "structure": {"cell": {"a": 4.554, "c": 7.216}, "sites": [["Mg", "1a", 0, 0, 0], ["Mg", "2d", "1/3", "2/3", 0.3666], ["Sb", "2d", "1/3", "2/3", 0.7721]], "relaxed_in": "r²SCAN+rVV10", "starting_structure": "a measured one from the Crystallography Open Database"}, "values": {"has_imaginary_modes": false, "highest_frequency_cm-1": 305, "optical_frequencies_at_gamma_cm-1": [79, 79, 123, 123, 123, 148, 223, 231, 231, 250, 250, 253], "highest_longitudinal_frequency_at_gamma_cm-1": 269, "frequencies_at_zone_boundary_cm-1": {"M": [32, 69, 81, 81, 106, 112, 122, 135, 157, 200, 208, 223, 253, 272, 278], "A": [38, 38, 56, 56, 86, 101, 135, 135, 201, 230, 230, 238, 251, 251, 251], "L": [39, 57, 80, 87, 104, 119, 122, 127, 154, 197, 203, 224, 250, 266, 305]}, "dispersion_cm-1": {"(ζ, 0, 0)": {"ζ = 0": [0, 0, 0, 79, 79, 123, 123, 148, 159, 223, 231, 250, 250, 253, 269], "ζ = 1/8*": [21, 23, 47, 80, 87, 118, 122, 145, 162, 218, 227, 229, 249, 265, 271], "ζ = 1/4": [32, 46, 78, 80, 98, 112, 127, 135, 163, 204, 209, 225, 250, 270, 276], "ζ = 3/8*": [33, 67, 72, 87, 102, 112, 125, 133, 159, 199, 207, 223, 252, 271, 279], "ζ = 1/2": [32, 69, 81, 81, 106, 112, 122, 135, 157, 200, 208, 223, 253, 272, 278]}, "(ζ, ζ, 0)": {"ζ = 0": [0, 0, 0, 79, 79, 123, 123, 148, 159, 223, 231, 250, 250, 253, 269], "ζ = 1/6*": [44, 55, 81, 91, 92, 110, 124, 135, 162, 202, 204, 228, 253, 267, 272], "ζ = 1/4": [59, 74, 86, 99, 102, 111, 123, 127, 150, 196, 199, 224, 257, 263, 267], "ζ = 1/3*": [64, 83, 83, 110, 114, 114, 115, 131, 131, 196, 196, 220, 258, 262, 262], "ζ = 1/2": [32, 69, 81, 81, 106, 112, 122, 135, 157, 200, 208, 223, 253, 272, 278]}, "(0, 0, ζ)": {"ζ = 0": [0, 0, 0, 79, 79, 123, 123, 123, 214, 223, 231, 231, 250, 250, 256], "ζ = 1/8*": [12, 12, 27, 76, 76, 121, 125, 125, 211, 226, 231, 231, 250, 250, 256], "ζ = 1/4*": [23, 23, 52, 69, 69, 117, 129, 129, 206, 231, 231, 232, 250, 250, 254], "ζ = 3/8*": [33, 33, 61, 61, 73, 109, 133, 133, 202, 230, 230, 236, 251, 251, 252], "ζ = 1/2": [38, 38, 56, 56, 86, 101, 135, 135, 201, 230, 230, 238, 251, 251, 251]}}, "density_of_states": {"bin_width_cm-1": 20, "percent_of_modes": [0, 2, 7, 10, 8, 12, 12, 6, 1, 6, 7, 8, 8, 9, 3, 0]}, "mean_frequency_cm-1": 155, "mean_frequency_by_element_cm-1": {"Mg": 191, "Sb": 101}, "debye_temperature_of_the_mean_frequency_K": 297, "widest_gap_cm-1": 0, "zero_point_energy_meV_per_atom": 28.8, "vibrational_free_energy_meV_per_atom": {"50 K": 28, "100 K": 23, "200 K": 1, "298 K": -31, "600 K": -175, "1000 K": -424}, "vibrational_entropy_J_per_K_mol_atoms": {"50 K": 4.9, "100 K": 13.6, "200 K": 27.3, "298 K": 36.5, "600 K": 53.4, "1000 K": 66.0}, "isochoric_heat_capacity_J_per_K_mol_atoms": {"50 K": 8.7, "100 K": 16.6, "200 K": 22.1, "298 K": 23.6, "600 K": 24.6, "1000 K": 24.8}, "isochoric_specific_heat_at_298_K_J_per_g_K": 0.373, "mean_on_site_force_constant_N_per_m": {"Mg": 59, "Sb": 94}, "rms_displacement_along_one_axis_at_298_K_Å": {"Mg": 0.133, "Sb": 0.11}, "rms_displacement_along_one_axis_at_0_K_Å": {"Mg": 0.067, "Sb": 0.042}, "rms_displacement_by_axis_at_298_K_Å": {"Mg": {"c": 0.132, "perpendicular to c": 0.134}, "Sb": {"c": 0.104, "perpendicular to c": 0.113}}}, "measured": ["Measured: Debye temperature 241 K (single crystal, calorimetric, T^3 term of low-temperature heat capacity).", "Measured: heat capacity 120 J/(mol K) (290 to 373 K).", "Measured: heat capacity 29.862 cal/(mol K), or 24.989 J/(K·mol of atoms) (α, 298 K).", "Measured: heat capacity 124.6 J/(mol K) (298 K).", "Measured: standard entropy 136.7 J/(mol K) (298 K).", "Measured: standard entropy 136.7 J/(mol K), or 27.34 J/(K·mol of atoms) (298 K).", "Measured: standard entropy 136.6 J/(mol K) (hexagonal, 298 K)."], "ground_state": {"method": "r²SCAN+rVV10", "program": "dft", "energy_above_hull_meV_per_atom": 7, "magnetic_order": "none"}, "notes_on_the_results": {"notes": ["The zone's boundary is listed only where a wave doubles the cell. The softest mode there has 82% of its kinetic energy on Sb and 18% on Mg, and moves the atoms mostly perpendicular to c.", "The spectrum has no gap wider than 6 cm⁻¹.", "The remaining notes are on the crystal's structure and ground state.", "The crystal lies 7 meV per atom above another structure of this formula, one from the Materials Project in space group Ia-3."]}, "run_times": {"this_property": ["r²SCAN+rVV10 single point (5 atoms, 576 k-points): 21 s on 4 vCPUs (Intel Xeon).", "r²SCAN+rVV10 single point, 10 runs: from 31 s (5 atoms, 576 k-points) to 2.4 min (10 atoms, 288 k-points) on 16 vCPUs (Intel Xeon), summing to 9.6 min.", "r²SCAN+rVV10 single point, 30 runs: from 12 s (10 atoms, 288 k-points) to 1.7 min (20 atoms, 144 k-points) on 16 vCPUs, summing to 21 min.", "r²SCAN DFPT permittivity and Born charges with their ground state (5 atoms, 144 k-points, 1,152-point k-mesh for the density and further k-points of its own for the field's response): 1.8 min on 4 vCPUs (AMD EPYC).", "phonopy, phonon spectrum and thermal properties from given force constants (5 atoms): 2 s on 4 vCPUs (AMD EPYC).", "phonopy, phonon density of states from given force constants (5 atoms): 2 s on 4 vCPUs (AMD EPYC).", "phonopy, phonon dispersion from given force constants (5 atoms): 2 s on 4 vCPUs (AMD EPYC).", "Together these used 8.2 vCPU-hours."]}}